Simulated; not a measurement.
{"formula": "Cs2RhAgH6", "space_group": "P-3m1", "property": "electric field gradients and quadrupole couplings", "method": {"name": "r²SCAN", "program": "dft", "known_error": "In our tests on 74 crystals, 83 quadrupole couplings of various elements lay typically 10% from the measured ones, and within 25% four times in five, though small ones can be far off."}, "notes": ["The gradients are for atoms at rest. Vzz is the tensor's principal value of largest size. A coupling is the size of eQVzz/h, for the isotope's tabulated quadrupole moment Q (Stone, IAEA, INDC(NDS)-0833, 2021).", "Our tests had no ²H.", "The remaining notes are on the crystal's structure and ground state.", "The gap in r²SCAN is typically 20 to 30% too narrow, by our tests."], "structure": {"cell": {"a": 6.267, "c": 5.307}, "sites": [["Cs", "2d", "1/3", "2/3", 0.2577], ["Rh", "1a", 0, 0, 0], ["Ag", "1b", 0, 0, 0.5], ["H", "6i", 0.1272, 0.8728, 0.8217]], "relaxed_in": "r²SCAN", "starting_structure": "a calculated one from the Alexandria database"}, "values": {"sites": {"Cs": {"Vzz_1e21_V_per_m2": 8.34, "asymmetry": 0.0, "Vzz_axis": "along c", "isotope": "133Cs", "quadrupole_coupling_size_MHz": 0.692, "highest_NQR_line_MHz": 0.148}, "Rh": {"Vzz_1e21_V_per_m2": 3.14, "asymmetry": 0.0}, "Ag": {"Vzz_1e21_V_per_m2": -20.9, "asymmetry": 0.0}, "H": {"Vzz_1e21_V_per_m2": 0.99, "asymmetry": 0.07, "isotope": "2H", "quadrupole_coupling_size_MHz": 0.068, "highest_NQR_line_MHz": 0.052}}}, "ground_state": {"method": "r²SCAN", "program": "dft", "energy_above_hull_meV_per_atom": 0, "magnetic_order": "none"}, "run_times": {"this_property": ["r²SCAN single point with electric field gradients (10 atoms, 243 k-points): 10 s on 4 vCPUs (Intel Xeon)."]}}